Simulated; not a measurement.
{"formula": "Na2TlBr5", "space_group": "Cmcm", "property": "orbital make-up of the electronic states", "method": {"name": "r²SCAN+rVV10, with Löwdin's projections of the states", "program": "our DFT code", "known_error": "In our tests on 61 crystals, our DFT code and VASP agreed within 0.05 eV on a centre and 1 point on a share nine times in ten, but another choice of orbitals often changes a share by 10 to 60% of itself, and typically moves a centre by 0.1 eV, or by 0.3 for an early metal's d and 0.7 for a metal's p."}, "notes": ["Our DFT code projects the states on free atoms' orbitals, made orthogonal by Löwdin's method, and our own script averages over energy, so counts and shares are approximate.", "A shell's centre is the mean energy of the middle 80% of its filled states, over all its element's atoms, and its marks are the means around their 10% and 90% points. Its count includes its share of the bonds, so a formally empty shell has one too.", "Energies are from the valence-band top, and states are counted down to −17 eV. A shell may have gaps between its marks, so its centre is a mean and needn't be a level. Weight in a distant band can pull a mark far out, and the centre too.", "The shares of the highest filled and the lowest empty state are means over any states that are degenerate with them. Those within 0.3 eV can differ, since a flatter band nearby can outweigh that state.", "The rest of the states lies in shells that aren't named, such as most elements' outer s, or in no orbital, as between the atoms. Most metals' empty p shells aren't projected on, so their neighbours' counts and shares take in part of that weight.", "These states are calculated without spin–orbit coupling, which would split Br 4p and Tl 6p."], "caution": "The crystal's structure or ground state is in some doubt; see the notes after the results.", "structure": {"cell": {"a": 5.824, "b": 13.673, "c": 13.403}, "sites": [["Na", "8f", 0, 0.1647, 0.0709], ["Tl", "4c", 0, 0.8088, 0.25], ["Br", "4c", 0, 0.2862, 0.25], ["Br", "8f", 0, 0.0525, 0.6103], ["Br", "8f", 0, 0.3266, 0.5979]], "relaxed_in": "r²SCAN+rVV10", "starting_structure": "a calculated one from the Alexandria database"}, "values": {"filled_shells": {"Tl 6s": {"electrons_per_atom": 1.2, "centre_eV": -5.73, "lower_mark_eV": -10.5, "upper_mark_eV": -4.7}, "Tl 6p": {"electrons_per_atom": 1.4, "centre_eV": null, "lower_mark_eV": null, "upper_mark_eV": -1.9}, "Br 4p": {"electrons_per_atom": 5.5, "centre_eV": -1.42, "lower_mark_eV": -3.0, "upper_mark_eV": -0.6}}, "shares_within_0.3_eV_of_the_valence_band_top_percent": {"Br 4p": 95, "Tl 6p": 1, "Tl 6s": 1, "the rest": 3}, "shares_within_0.3_eV_of_the_conduction_band_bottom_percent": {"Br 4p": 56, "Tl 6s": 37, "Tl 6p": 1, "the rest": 7}, "shares_of_the_highest_filled_state_percent": {"Br 4p": 96, "Tl 6p": 1, "the rest": 3}, "shares_of_the_lowest_empty_state_percent": {"Br 4p": 52, "Tl 6s": 37, "the rest": 11}}, "ground_state": {"method": "r²SCAN+rVV10", "program": "our DFT code", "energy_above_hull_meV_per_atom": 58, "magnetic_order": "none"}, "notes_on_the_results": {"notes": ["Part of Tl 6p lies far down, among the s bands, which pull its lower mark down to −13.9 eV, and can pull its centre too, which comes out at −6.05 eV, so neither is given as a value.", "The remaining notes are on the crystal's structure and ground state.", "At its size, the gap in r²SCAN+rVV10 is typically 20 to 40% too narrow, by our tests, and can be under half the real one."]}, "run_times": {"this_property": ["Our DFT code, r²SCAN+rVV10 single point with density of states (16 atoms, 75 k-points, 605-point k-mesh for the density of states): 47 s on 16 vCPUs (Intel Xeon)."]}}